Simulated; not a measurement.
{"formula": "Sc2O2Te", "space_group": "I4/mmm", "property": "electronic permittivity and Born charges", "method": {"name": "HSE06 perturbation theory, with the ions held, on the structure from r²SCAN", "program": "dft", "known_error": "In our tests of HSE06 on 19 crystals without moments, the electronic permittivity was typically 2% from the measured one, and at worst 35% too low."}, "notes": ["The indices and the reflectance, at normal incidence, hold well below the gap and above the vibrations, and the polarisability is by Clausius and Mossotti's relation. A single permittivity is a mean over directions, and the single index and the reflectance follow from the mean electronic permittivity. The principal indices are listed lowest first, and the birefringence is their spread.", "Tensors have x along a and y in the plane of a and b, and a Born tensor is that of the atom at its site's listed position, with a row for each direction of the field.", "The structure's stability wasn't tested in HSE06.", "The values leave out spin–orbit coupling."], "caution": "Some of these results are doubtful; see the notes after them.", "structure": {"cell": {"a": 3.712, "c": 11.776}, "sites": [["Sc", "4e", 0, 0, 0.3325], ["O", "4d", 0, 0.5, 0.25], ["Te", "2a", 0, 0, 0]], "relaxed_in": "r²SCAN", "starting_structure": "a calculated one from the Alexandria database"}, "values": {"electronic_permittivity": 7.84, "refractive_index": 2.8, "principal_refractive_indices": [2.5, 2.938, 2.938], "birefringence": 0.438, "reflectance_below_the_gap": 0.224, "electronic_polarisability_Å3_per_formula_unit": 13.5, "electronic_permittivity_tensor": [[8.63, 0, 0], [0, 8.63, 0], [0, 0, 6.25]], "born_charges_e": [{"site": "Sc", "mean": 4.4, "tensor": [[4.6, 0, 0], [0, 4.6, 0], [0, 0, 4.01]]}, {"site": "O", "mean": -3.05, "tensor": [[-3.05, 0, 0], [0, -3.05, 0], [0, 0, -3.04]]}, {"site": "Te", "mean": -2.71, "tensor": [[-3.11, 0, 0], [0, -3.11, 0], [0, 0, -1.93]]}]}, "ground_state": {"method": "r²SCAN", "program": "dft", "energy_above_hull_meV_per_atom": 47, "magnetic_order": "none"}, "notes_on_the_results": {"notes": ["Those differ slightly, which adds to the error of any difference between the runs, and can by itself fail a check.", "The field's first k-mesh was too coarse, so HSE06's response is from a finer one.", "Where the gap without exact exchange is narrow or closed, as it is here, HSE06's electronic permittivity can be far off.", "The remaining notes are on the crystal's structure and ground state.", "Learned potentials relaxed some other structures of this formula and put them higher, and DFT didn't calculate them, so one may still be lower.", "In r²SCAN, a gap as narrow as this crystal's is often half the real one, or less."]}, "run_times": {"this_property": ["HSE06 single point (5 atoms, 75 k-points): 4 s on 16 vCPUs (AMD EPYC).", "HSE06 DFPT permittivity and Born charges with their ground state (5 atoms, 75 k-points): 2.8 min on 16 vCPUs (AMD EPYC).", "HSE06 DFPT permittivity and Born charges with their ground state (5 atoms, 243 k-points, further k-points of its own for the field's response): 67 s on 16 vCPUs (AMD EPYC).", "Together these used 64 vCPU-minutes."]}}